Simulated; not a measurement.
{"formula": "La6FeGe2S14", "space_group": "P3", "property": "lattice thermal conductivity", "of": {"temperature_K": 300}, "method": {"name": "the phonons' Boltzmann equation with three-phonon, four-phonon and isotope scattering but none by spins, and wave-like tunnelling between branches, on forces from r²SCAN", "program": "The DFT code, phono3py 4.13 and FourPhonon 1.3, with our own scripts for the force constants", "known_error": "In our test of r²SCAN near 300 K on 7 crystals with such strongly damped phonons, it was typically a factor of 1.4 from the measured value, and mostly too low. None of those was a metal or a magnet, or held hydrogen."}, "notes": ["The crystal is taken as perfectly ordered, and any mixing of its elements on one kind of site, as in a solid solution, would usually lower the conductivity, and greatly if their masses differ widely.", "The conductivity is a mean over directions, for the perfect lattice as it is at 0 K, whether or not that survives to this temperature.", "The force constants were fitted to the forces in 92 randomly displaced supercells, with Born charges found by perturbation theory with PBEsol+U, on the crystal as relaxed in that, with a U of 3.5 eV on Fe.", "The forces are those of the ferromagnetic state that was calculated, at 0 K. Heat that the spins carry is left out, and so is their scattering of phonons. That scattering would lower the lattice's part, above all where the spins are disordered. In our test at 300 K, MnF₂, MnO and MnTe, and NiO and Fe₂O₃ with a U, came out at 0.7 to 1.4 times their measured conductivities, but Cr₂O₃ at 3.4 times.", "The strongest bonds set the cubic forces' share, which says little of a loosely held atom.", "The carriers' medians are weighted by the heat that each mode carries, and that of the free path needn't be the product of the other two. These medians follow whichever modes still carry the heat, so more scattering can raise them.", "Branches are counted from the lowest at each wavevector.", "The phonons' mesh has 275 wavevectors, and a listed mode's share of the heat is that of all its equivalent wavevectors together. The modes nearest Γ also stand for the longer waves that the mesh misses, so their shares, and those of the lowest frequencies, depend on the mesh. The four-phonon rates are sampled at random, so the lifetime and share of a mode that is scattered mostly that way can be far off.", "Tunnelling between branches is in the conductivity, and is left out of the shares of the heat and of the medians.", "An element's sites are numbered in the order in which the structure lists them.", "The heat capacity and the diffusivity too are the vibrations' alone.", "Wavevectors q are in the reciprocal axes of the conventional cell.", "The remaining notes are on the crystal's structure and ground state.", "r²SCAN can choose the wrong magnetic order, or give one to a crystal that really has none."], "caution": "Some of these results are doubtful; see the notes after them.", "structure": {"cell": {"a": 10.355, "c": 5.854}, "sites": [["La", "3d", 0.1264, 0.3551, 0], ["La", "3d", 0.356, 0.2306, 0.4972], ["Fe", "1a", 0, 0, 0.7313], ["Ge", "1b", "1/3", "2/3", 0.585], ["Ge", "1c", "2/3", "1/3", 0.0785], ["S", "1b", "1/3", "2/3", 0.2126], ["S", "1c", "2/3", "1/3", 0.7066], ["S", "3d", 0.0837, 0.2403, 0.4973], ["S", "3d", 0.1075, 0.5853, 0.732], ["S", "3d", 0.2403, 0.1541, 0.9681], ["S", "3d", 0.5207, 0.1079, 0.2267]], "relaxed_in": "r²SCAN", "starting_structure": "a guess, made by putting other elements into another crystal's structure, and relaxing or resizing it with learned potentials"}, "values": {"conductivity_W_per_m_K": 0.72, "conductivity_by_axis_W_per_m_K": {"a": 0.63, "b": 0.63, "c": 0.91}, "isotopically_pure_conductivity_W_per_m_K": 0.73, "conductivity_in_100_nm_grains_W_per_m_K": 0.63, "conductivity_by_axis_within_one_100_nm_grain_W_per_m_K": {"a": 0.57, "b": 0.57, "c": 0.75}, "frequency_below_which_heat_is_carried_in_100_nm_grains_cm-1": {"50%": 40, "90%": 85}, "percent_of_heat_by_the_lowest_three_branches_in_100_nm_grains": 66, "lattice_thermal_diffusivity_mm2_per_s": 0.45, "isochoric_heat_capacity_MJ_per_m3_K": 1.61, "heat_carriers": {"median_free_path_nm": 12, "median_speed_km_per_s": 2.3, "median_lifetime_ps": 4.0, "percent_of_heat_capacity_that_carries_half_the_heat": 0.38}, "frequency_below_which_heat_is_carried_cm-1": {"50%": 36, "90%": 76}, "percent_of_heat_by_frequency_cm-1": {"0 to 20": 12, "20 to 40": 44, "40 to 60": 21, "60 to 80": 13, "80 to 100": 3, "100 to 120": 1, "120 to 140": 1, "over 140": 5}, "percent_of_heat_by_branch": {"1": 12, "2": 36, "3": 24, "4": 4, "5": 4, "6": 6, "7 to 69": 14}, "modes_that_carry_the_most_heat": [{"branch": 2, "at": "q = (1/5, 0, 0)", "equivalent_wavevectors": 6, "frequency_cm-1": 21, "speed_km_per_s": 2.8, "lifetime_ps": 19, "percent_of_heat": 10.4}, {"branch": 3, "at": "q = (0, 0, 1/11)", "equivalent_wavevectors": 2, "frequency_cm-1": 23, "speed_km_per_s": 4.5, "lifetime_ps": 24, "percent_of_heat": 7.7}, {"branch": 3, "at": "q = (1/5, 0, 0)", "equivalent_wavevectors": 6, "frequency_cm-1": 31, "speed_km_per_s": 4.0, "lifetime_ps": 5.0, "percent_of_heat": 5.5}, {"branch": 2, "at": "q = (0, 0, 1/11)", "equivalent_wavevectors": 2, "frequency_cm-1": 15, "speed_km_per_s": 2.8, "lifetime_ps": 44, "percent_of_heat": 5.5}, {"branch": 3, "at": "q = (1/5, 0, 1/11)", "equivalent_wavevectors": 6, "frequency_cm-1": 40, "speed_km_per_s": 4.0, "lifetime_ps": 4.1, "percent_of_heat": 3.6}, {"branch": 2, "at": "q = (0, 1/5, 1/11)", "equivalent_wavevectors": 6, "frequency_cm-1": 21, "speed_km_per_s": 2.4, "lifetime_ps": 11, "percent_of_heat": 3.5}, {"branch": 1, "at": "q = (0, 0, 1/11)", "equivalent_wavevectors": 2, "frequency_cm-1": 14, "speed_km_per_s": 2.8, "lifetime_ps": 29, "percent_of_heat": 3.4}, {"branch": 3, "at": "q = (0, 1/5, 1/11)", "equivalent_wavevectors": 6, "frequency_cm-1": 41, "speed_km_per_s": 4.0, "lifetime_ps": 3.1, "percent_of_heat": 2.8}], "heat_capacity_weighted_anharmonic_linewidth_percent_of_frequency": 5.4, "cubic_forces_at_classical_thermal_displacements_percent_of_harmonic": 17, "four_phonon_percent_of_heat_carrying_phonons_scattering": 18, "tunnelling_percent_of_conductivity": 34}, "ground_state": {"method": "r²SCAN", "program": "dft", "energy_above_hull_meV_per_atom": 0, "magnetic_order": "ferromagnetic", "kind_of_order_is_decided_in_this_method": false}, "notes_on_the_results": {"notes": ["The conductivity would be 16% higher without four-phonon scattering, and unchanged in the relaxation-time approximation.", "Our own correction for the longest sound waves, which phono3py's mesh samples poorly, gives 11% of the conductivity.", "The grains' walls are taken to scatter every phonon. The conductivity in grains includes 0.25 W/(m K) of tunnelling, which was calculated again with the walls' scattering added to the modes' widths. The values by axis within one grain include tunnelling.", "Tunnelling isn't calculated again for the mean values without four-phonon scattering and with one isotope of each element, but is held at 0.25 W/(m K).", "By the fitted force constants, the lowest optical mode at Γ is 50 cm⁻¹, moving the atoms mostly perpendicular to c, with 67% of its kinetic energy on La (35% on La1 and 32% on La2) and 24% on S; and the lowest mode of the waves that double the cell, at M, is 17 cm⁻¹, moving the atoms mostly perpendicular to c, with 63% of its kinetic energy on La (31% on La1 and 31% on La2) and 29% on S. Under 40 cm⁻¹ the fit can be off by tens of cm⁻¹, and can hide a weak instability. A mode can be low because its atoms are heavy, so these shares needn't show which atom is held most loosely. But a separate calculation by frozen waves gave 30 cm⁻¹ for the lowest mode of the waves that double the cell. So at least one of the two calculations is off there, and the conductivity may be too.", "At 300 K its phonons are strongly damped. Heat then also shifts their frequencies, which is left out, and can change the value by a third or more.", "A separate calculation of its harmonic spectrum, by frozen waves, found no imaginary mode at its own wavevectors.", "The remaining notes are on the crystal's structure and ground state.", "The magnetic order is undecided, since the lowest states are too close to rank with confidence.", "A distortion to a lower symmetry strains the crystal by up to 0.5% and shifts atoms by up to 0.04 Å, which is averaged out in the structure that is given.", "Without a U, the gap in r²SCAN of a compound with moments on an open d shell can be several times too narrow."]}, "run_times": {"this_property": ["Drawing of randomly displaced supercells: 2 s on 4 vCPUs (AMD EPYC).", "r²SCAN single point, 96 runs (spin-polarised): from 43 s (69 atoms, 4 k-points) to 19 min (115 atoms, 12 k-points) on 16 vCPUs, summing to 3.9 h.", "PBEsol+U single point, 2 runs (23 atoms, 24 k-points, spin-polarised): 25 to 38 s each on 16 vCPUs (AMD EPYC).", "PBEsol+U single point, 2 runs (23 atoms, 12 k-points, spin-polarised, light settings): 33 to 36 s each on 4 vCPUs (AMD EPYC).", "PBEsol+U search for the lowest filling of the orbitals, 2 runs (23 atoms, 8 k-points, spin-polarised, light settings): 33 to 63 s each on 4 vCPUs (AMD EPYC).", "PBEsol+U relaxation, 2 runs (23 atoms, spin-polarised): 50 s (24 k-points, 7 steps) and 81 s (96 k-points, 2 steps) on 16 vCPUs (AMD EPYC).", "PBEsol+U single point with band energies, 3 runs (23 atoms, 96 k-points, spin-polarised): from 67 s (bands at 17 k-points) to 1.8 min (bands at 39 k-points) on 16 vCPUs (AMD EPYC), summing to 4.1 min.", "PBEsol+U DFPT permittivity and Born charges with their ground state (23 atoms, 36 k-points, 288-point k-mesh for the field's response in a reduced basis, spin-polarised): 13 min on 32 vCPUs (Intel Xeon).", "phono3py and FourPhonon, phonon Boltzmann transport with three-phonon scattering and randomly sampled four-phonon processes, after a fit of force constants to given forces (23 atoms, 275 three-phonon q-points): 13 min on 16 vCPUs (AMD EPYC).", "Together these used 75 vCPU-hours."]}}